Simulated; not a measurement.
{"formula": "HfRh4Si2", "space_group": "Pnma", "property": "relaxed structure and formation energy", "method": {"name": "r²SCAN", "program": "dft", "known_error": "On alloys and other crystals with few anions or none in our tests, it missed measured formation enthalpies by 0.05 eV per atom and volumes by 1.5% on average. Its competing phases and elements may have used any of our builds. Put on one zero, their energies agreed within 0.13 meV per atom in nine of ten, but about one magnetic run in fifty ended in another state."}, "notes": ["A learned potential took the relaxation's first steps, and DFT finished it. No distortion of lower symmetry was looked for, except any that an order of spins or orbitals brings, so the crystal may be unstable against one.", "The values with spin–orbit coupling rest on a further run, with no atom moved. All the others leave it out.", "The hull is built from a list of measured and predicted phases of these elements, in the same method. Most of those were relaxed by a learned potential and then loosely by DFT, which in a few left the potential's cell as it was.", "In our tests the cohesive energies of 22 transition metals missed by 0.4 eV per atom on average, and a compound carries its elements' errors in proportion.", "The states at the Fermi level are averaged over about 0.1 eV.", "A label such as Rh1 counts that element's sites, in the structure's order.", "The formation energy is relative to hcp Hf, fcc Rh and diamond Si.", "Our list of phases has no other structure of this formula, so none was compared."], "values": {"formation_energy_eV_per_atom": -0.99, "energy_above_hull_meV_per_atom": 0, "cohesive_energy_eV_per_atom": 6.34, "band_gap_eV": 0.0, "states_at_fermi_level_per_eV_per_atom": 0.43, "unenhanced_sommerfeld_coefficient_mJ_per_K2_per_mol_of_atoms": 1.01, "density_g_per_cm3": 10.86, "volume_Å3_per_atom": 14.12, "magnetic_order": "none", "formation_energy_with_spin_orbit_eV_per_atom": -0.988, "band_gap_with_spin_orbit_eV": 0.0, "states_at_fermi_level_with_spin_orbit_per_eV_per_atom": 0.43, "dimensions_of_bonding": 3, "is_polar": false, "nearest_neighbours_Å": {"Rh–Si": 2.31, "Hf–Rh": 2.65}, "neighbours": {"Hf": "11 Rh at 2.65 to 3.08 Å and 5 Si (2 at 2.89, 1 at 3.15 and 2 at 3.21 Å)", "Rh1": "4 Si (1 at 2.35, 2 at 2.50 and 1 at 2.64 Å), 6 Rh at 2.80 to 2.89 Å and 3 Hf (2 at 3.04 and 1 at 3.07 Å)", "Rh2": "3 Si (1 at 2.39 and 2 at 2.49 Å), 3 Hf (2 at 2.65 and 1 at 3.06 Å) and 6 Rh at 2.73 to 3.05 Å", "Rh3": "4 Si (1 at 2.31, 2 at 2.45 and 1 at 2.54 Å), 7 Rh at 2.80 to 3.05 Å and 2 Hf at 2.95 and 3.08 Å", "Rh4": "4 Si (1 at 2.34, 1 at 2.45 and 2 at 2.56 Å), 5 Rh (1 at 2.73, 2 at 2.84 and 2 at 2.85 Å) and 3 Hf (2 at 2.82 and 1 at 3.00 Å)", "Si1": "7 Rh at 2.31 to 2.56 Å and 3 Hf (2 at 2.89 and 1 at 3.15 Å)", "Si2": "8 Rh at 2.39 to 2.64 Å [cube]"}, "shortest_distances_of_other_pairs_Å": {"Si–Si": 3.15}, "lowest_mixture_of_other_formulas": [{"formula": "HfRh6Si4", "space_group": "P-6m2", "share_of_atoms": 0.673, "formation_energy_eV_per_atom": -0.944, "structure_is_from": "Alexandria"}, {"formula": "Hf2Rh5Si", "space_group": "Pbam", "share_of_atoms": 0.327, "formation_energy_eV_per_atom": -1.021, "structure_is_from": "Alexandria"}], "energy_above_that_mixture_meV_per_atom": -21}, "structure": {"cell": {"a": 11.107, "b": 4.039, "c": 8.814}, "sites": [["Hf", "4c", 0.1757, 0.25, 0.1432], ["Rh", "4c", 0.1587, 0.25, 0.491], ["Rh", "4c", 0.2366, 0.25, 0.8044], ["Rh", "4c", 0.4401, 0.25, 0.1716], ["Rh", "4c", 0.4994, 0.25, 0.6144], ["Si", "4c", 0.3611, 0.25, 0.4141], ["Si", "4c", 0.443, 0.25, 0.8829]], "relaxed_in": "r²SCAN", "before_relaxation": {"source": "a guess, made by putting other elements into another crystal's structure, and relaxing or resizing it with learned potentials", "space_group": "Pnma", "cell": {"a": 11.091, "b": 4.043, "c": 8.801}, "sites": [["Hf", "4c", 0.1802, 0.25, 0.1343], ["Rh", "4c", 0.1593, 0.25, 0.4888], ["Rh", "4c", 0.2352, 0.25, 0.801], ["Rh", "4c", 0.4416, 0.25, 0.1709], ["Rh", "4c", 0.498, 0.25, 0.6135], ["Si", "4c", 0.361, 0.25, 0.4115], ["Si", "4c", 0.4414, 0.25, 0.8822]]}}, "notes_on_the_results": {"notes": ["The relaxed crystal is itself among the listed phases, one built by analogy with a form of TmRh₄Ge₂.", "No lower state came from starting with parallel spins."]}, "run_times": {"relaxation_and_ground_state": ["The learned potential PET-MAD, first guess at the structure, which DFT may not use (28 atoms): 13 s on 4 vCPUs (AMD EPYC).", "r²SCAN single point (28 atoms, 24 k-points, spin-polarised): 59 s on 4 vCPUs (Intel Xeon).", "r²SCAN single point, 4 runs (28 atoms): from 13 s (84 k-points, light settings) to 29 s (84 k-points, spin-polarised, light settings) on 16 vCPUs (Intel Xeon), summing to 85 s.", "r²SCAN relaxation (28 atoms, 120 k-points, 7 steps): 28 s on 16 vCPUs (AMD EPYC).", "r²SCAN single point with band energies (28 atoms, 120 k-points, bands at 135 k-points): 76 s on 16 vCPUs (Intel Xeon).", "r²SCAN single point with density of states (28 atoms, 48 k-points, 384-point k-mesh for the density of states): 30 s on 16 vCPUs (Intel Xeon).", "r²SCAN+SOC single point with density of states (28 atoms, 48 k-points, 384-point k-mesh for the density of states): 2.6 min on 16 vCPUs (Intel Xeon).", "Together these used 1.7 vCPU-hours."]}}